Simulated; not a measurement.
{"formula": "NaBa2ReO6", "space_group": "Fm-3m", "property": "Seebeck coefficient against doping and temperature", "of": {"carriers": "holes"}, "method": {"name": "Boltzmann equation at a constant relaxation time, on r²SCAN's bands with spin–orbit coupling", "program": "The DFT code and BoltzTraP2 26.3.1", "known_error": "In our only tests with gaps over 1 eV in r²SCAN, on three oxides and TiCoSb, whose gaps reach 2.2 eV, it fell short of all 14 measured coefficients, typically by a third."}, "notes": ["BoltzTraP2 interpolated the bands from 50 k-points that symmetry leaves distinct, and misses further points near the edges by about 1 meV.", "Each mass is that of one parabolic band with as many holes and the same conductivity or Seebeck coefficient.", "While one sign of carrier conducts, the coefficient depends on how the relaxation time changes with energy, and not on its length. The second set of values has scattering in proportion to the density of states, which in doped crystals missed measurements by more, nearly always falling short, and sometimes had the wrong sign.", "Doping only moves the Fermi level in the static crystal's bands, which is crude at 10²¹ per cm³. Phonon drag and polarons are left out, and whether the crystal can be so doped or so heated isn't calculated.", "The remaining notes are on the crystal's structure and ground state.", "The gap in r²SCAN is typically 20 to 30% too narrow, by our tests."], "caution": "Some of these results are doubtful; see the notes after them.", "values": {"net_doping_per_cm3": [1e+18, 1e+19, 1e+20, 1e+21], "seebeck_coefficient_microvolt_per_K": {"300 K": [776, 578, 381, 190], "600 K": [840, 642, 443, 245], "900 K": [869, 671, 472, 273]}, "seebeck_coefficient_with_scattering_by_density_of_states_microvolt_per_K": {"300 K": [720, 522, 328, 157], "600 K": [811, 613, 415, 221], "900 K": [848, 649, 451, 253]}, "conductivity_over_relaxation_time_1e18_per_ohm_m_s": {"300 K": [0.0095, 0.095, 0.95, 9.4], "600 K": [0.0085, 0.085, 0.85, 8.4], "900 K": [0.0073, 0.073, 0.73, 7.1]}, "fermi_level_below_the_valence_band_top_eV": {"300 K": [-0.16, -0.1, -0.04, 0.03], "600 K": [-0.39, -0.27, -0.15, -0.02], "900 K": [-0.63, -0.45, -0.27, -0.08]}, "conductivity_mass_in_electron_masses": {"300 K": [3.0, 3.0, 3.0, 3.0], "600 K": [3.3, 3.3, 3.3, 3.4], "900 K": [3.8, 3.8, 3.9, 3.9]}, "seebeck_mass_in_electron_masses": {"300 K": [8.9, 8.9, 8.9, 8.8], "600 K": [7.3, 7.3, 7.3, 7.0], "900 K": [6.1, 6.1, 6.1, 5.9]}, "highest_power_factor_over_relaxation_time_1e10_W_per_m_K2_s": {"300 K": 34, "600 K": 50, "900 K": 53}, "doping_at_that_power_factor_per_cm3": {"300 K": 1e+21, "600 K": 1e+21, "900 K": 1e+21}, "seebeck_coefficient_at_that_power_factor_microvolt_per_K": {"300 K": 190, "600 K": 245, "900 K": 273}, "gap_of_these_bands_eV": 2.33}, "structure": {"cell": {"a": 8.296}, "sites": [["Na", "4a", 0, 0, 0], ["Ba", "8c", 0.25, 0.25, 0.25], ["Re", "4b", 0.5, 0.5, 0.5], ["O", "24e", 0.274, 0, 0]], "relaxed_in": "r²SCAN", "starting_structure": "a measured one from the Crystallography Open Database"}, "ground_state": {"method": "r²SCAN", "program": "dft", "energy_above_hull_meV_per_atom": 0, "magnetic_order": "none"}, "notes_on_the_results": {"notes": ["The bands have a gap of 2.33 eV, against a gap of 2.36 eV without spin–orbit coupling.", "Within 0.3 eV of their top, the valence bands have maxima at Γ (one valley, shared by 2 bands) and at Γ (one valley, 0.02 eV lower).", "The highest power factor is sought among the dopings of 10¹⁷ to 10²¹ per cm³ that give the coefficient the carriers' own sign, and leave the Fermi level within 0.5 eV of the gap. At 300, 600 and 900 K it is still rising at one of those limits."]}, "run_times": {"this_property": ["r²SCAN+SOC single point with band energies (10 atoms, 4×4×4 k-mesh, bands at 20 k-points): 13 s on 4 vCPUs (AMD EPYC).", "r²SCAN+SOC single point with band energies (10 atoms, 4×4×4 k-mesh, bands at 62 k-points): 12 s on 16 vCPUs (AMD EPYC).", "BoltzTraP2, band interpolation and Boltzmann transport (10 atoms, 12 bands, 50 irreducible k-points): 7 s on 4 vCPUs (AMD EPYC).", "BoltzTraP2, band interpolation and search for valleys (10 atoms, 12 bands, 50 irreducible k-points): 3 s on 4 vCPUs (AMD EPYC).", "Together these used 4.7 vCPU-minutes."]}}